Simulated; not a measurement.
{"formula": "Ag3NSeO3", "space_group": "R3c", "property": "vacancy", "of": {"defect": "Ag vacancy", "ends_as": "O on Ag's site beside a vacancy of O", "charge": 0}, "method": {"name": "r²SCAN supercell, relaxed in a fixed cell", "program": "dft", "known_error": "In 25 pure metals the vacancy's energy was 0.3 eV from the measured one on average and up to 1.1 eV off, and five vacancies other than O's in compounds with a gap were 0.2 to 1.1 eV too low; no alloy or metallic compound was checked, and of magnetic compounds only two oxides, whose O vacancies were 0.3 and 0.9 eV too high."}, "notes": ["It is in a supercell of 64 atoms that repeats every 10.5 Å.", "Only the neutral defect was calculated, though in a crystal with a gap a charged one may cost less.", "The remaining notes are on the crystal's structure and ground state.", "r²SCAN puts Cu's and Ag's filled d levels too high, so such a compound's gap is typically 0.8 to 1.5 eV too narrow, and can close."], "caution": "Some of these results are doubtful; see the notes after them.", "values": {"formation_energy_with_its_atom_put_in_its_element_eV": 0.18, "the_same_with_no_atom_moved_eV": 1.2, "element_as": "fcc Ag (space group Fm-3m)", "change_of_net_moment_muB": 1.0}, "structure": {"cell": {"a": 8.462, "c": 11.555}, "sites": [["Ag", "18b", 0.0609, 0.2614, 0], ["N", "6a", 0, 0, 0.068], ["Se", "6a", 0, 0, 0.2174], ["O", "18b", 0.0733, 0.2086, 0.2726]], "relaxed_in": "r²SCAN", "starting_structure": "a measured one from the Crystallography Open Database"}, "ground_state": {"method": "r²SCAN", "program": "dft", "energy_above_hull_meV_per_atom": 327, "magnetic_order": "none"}, "notes_on_the_results": {"notes": ["Relaxing moves the nearest atoms: 1 N by 0.50 Å inwards; 1 O by 0.19 Å outwards. One O atom moves into the empty site and leaves its own, so the defect is an antisite beside a vacancy of O. The distances that shorten by 0.4 Å or more, to under 3.6 Å, are 1 N–O from 3.75 to 1.17 Å, 1 Ag–O from 3.70 to 2.98 Å, 1 Ag–O from 4.31 to 3.01 Å, 1 Ag–O from 5.05 to 3.17 Å, 1 Ag–N from 3.85 to 3.31 Å, 1 Ag–O from 3.70 to 3.23 Å and 9 more, which may include new bonds.", "The crystal's gap in r²SCAN is 0.94 eV, and the vacancy leaves 1.0 empty states in it, about 0.7 eV above the valence band.", "A learned potential (PET-OMat) gave DFT its first guess. It also pushed the atoms around this vacancy to look for other minima, and the lowest that it reached in that way led DFT to the form that counts. Such a search can miss a still lower one. Also relaxed: the same site from its first guess, 0.84 eV higher (its largest move is O's 0.18 Å).", "The crystal lies above a mixture that has elemental Ag, so Ag's chemical potential in it may be above the element's, which would raise the energy by as much."]}, "run_times": {"this_property": ["The learned potential PET-OMat, relaxations of a supercell with a vacancy (63 atoms, 1 defect position): 2.2 min on 16 vCPUs (AMD EPYC).", "r²SCAN relaxation in a fixed cell, 4 runs (3×3×3 k-mesh): from 99 s (63 atoms, 6 steps) to 4.3 min (63 atoms, spin-polarised, 7 steps) on 16 vCPUs (AMD EPYC), summing to 11 min.", "r²SCAN single point, 7 runs (63 atoms, spin-polarised): from 2.1 min (3×3×3 k-mesh) to 3.8 min (54 k-points) on 16 vCPUs (AMD EPYC), summing to 18 min.", "r²SCAN single point (16 atoms, 108 k-points): 15 s on 4 vCPUs (AMD EPYC).", "Together these used 8.2 vCPU-hours.", "Its runs, timed or not, include those on the perfect crystal, but not any shared ones behind its element's energy."]}}